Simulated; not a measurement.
{"formula": "Y2ScIn2", "space_group": "P4/mbm", "property": "plasma frequency and Fermi velocity", "method": {"name": "r²SCAN", "program": "The DFT code and BoltzTraP2 26.3.1", "known_error": "In our tests on 28 metals, its plasma frequencies missed the measured ones by 13% in the median and were mostly too high, most of all in the magnets Fe and FeSn, at 1.7 and 2.6 times the measured."}, "notes": ["BoltzTraP2 interpolated the bands from 210 irreducible k-points. The sums over the Fermi surface are at 300 K, without spin–orbit coupling. The plasma frequency is Drude's, unscreened. All electrons are taken to have one mean free path λ, which isn't calculated. Correlations that make electrons heavier are left out."], "values": {"plasma_frequency_eV": 1.86, "rms_fermi_velocity_1e5_m_per_s": 2.24, "resistivity_times_mean_free_path_1e-16_ohm_m2": 34.2, "lowest_plasma_frequency_eV": 1.53, "highest_plasma_frequency_eV": 2.39, "resistivity_times_mean_free_path_along_best_axis_1e-16_ohm_m2": 20.0, "resistivity_times_mean_free_path_along_worst_axis_1e-16_ohm_m2": 53.0}, "structure": {"cell": {"a": 7.876, "c": 4.419}, "sites": [["Y", "4g", 0.1737, 0.6737, 0], ["Sc", "2b", 0, 0, 0.5], ["In", "4h", 0.3707, 0.8707, 0.5]], "relaxed_in": "r²SCAN", "starting_structure": "a calculated one from the Alexandria database"}, "ground_state": {"method": "r²SCAN", "program": "dft", "energy_above_hull_meV_per_atom": 40, "magnetic_order": "none"}, "notes_on_the_results": {"notes": ["The plasma frequency is 1.53 eV in the ab plane and 2.39 along c, with a root mean square of 1.86. On their own k-mesh, these sums have 0.72 states per eV and atom at the Fermi level.", "The resistivity times λ is 53.0 × 10⁻¹⁶ Ω m² in the ab plane and 20.0 along c, with a harmonic mean of 34.2."]}, "run_times": {"this_property": ["r²SCAN single point with band energies (10 atoms, 160 k-points, bands at 40 k-points): 16 s on 4 vCPUs (AMD EPYC).", "r²SCAN single point with band energies, 4 runs (10 atoms, 160 k-points): from 9 s (bands at 90 k-points) to 18 s (bands at 320 k-points) on 16 vCPUs (AMD EPYC), summing to 52 s.", "BoltzTraP2, band interpolation and Boltzmann transport, 3 runs (10 atoms, 10 bands): from 3 s (40 irreducible k-points) to 4 s (210 irreducible k-points) on 4 vCPUs (AMD EPYC), summing to 10 s.", "Together these used 16 vCPU-minutes."]}}